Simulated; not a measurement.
{"formula": "La8PtZn2", "space_group": "C2/m", "property": "optical response and colour of a metal", "method": {"name": "r²SCAN", "program": "dft", "known_error": "In our tests on 21 metals, its reflectance near 633 nm missed the measured one by 4 percentage points in the median, but by 19 to 28 in copper, TiN and AuAl₂, and in an earlier test by 38 in VN."}, "notes": ["The spectrum is that of independent particles, without local fields or spin–orbit coupling. The free electrons' damping isn't calculated, but taken as 0.1 eV. The transitions between bands are smeared by 0.1 eV, and their lifetimes, which would smooth peaks and dips, are left out.", "A reflectance is a flat surface's at normal incidence, and the colour is that of its mirror reflection in daylight. They and ε are means over polarisations. The film is free-standing and has that mean ε, and the sunlight is AM1.5G. The sphere is far smaller than the wavelength, and a value for a range is a mean over photon energy.", "r²SCAN misplaces the f levels of La, so the transitions from or to them are unreliable.", "The lowest plasmon is taken as the first energy at which ε₁ rises through zero with an ε₂ under 2, or under 5 if that zero is sharp. The strongest peak of energy loss can lie far higher. Over 8 eV ε₁ often grazes zero, so the plasmon can be many eV wide, and another zero could have counted. Its energy hasn't been tested against measurement."], "structure": {"cell": {"a": 18.699, "b": 5.331, "c": 6.892, "beta": 99.84}, "sites": [["La", "4i", 0.0888, 0, 0.4334], ["La", "4i", 0.1583, 0, 0.9489], ["La", "4i", 0.2978, 0, 0.6874], ["La", "4i", 0.4714, 0, 0.2158], ["Pt", "2a", 0, 0, 0], ["Zn", "4i", 0.3031, 0, 0.2508]], "relaxed_in": "r²SCAN", "starting_structure": "a calculated one from the Alexandria database"}, "values": {"unscreened_plasma_energy_of_free_electrons_eV": 2.27, "least_unscreened_plasma_energy_over_polarisations_eV": 2.02, "polarisation_of_plasmon_and_onset": "in the direction in which the crystal conducts best", "lowest_plasmon_eV": 10.79, "interband_onset_eV": null, "reflectance_percent": {"450 nm": 65, "550 nm": 68, "633 nm": 67, "650 nm": 67}, "permittivity_at_633_nm": {"ε1": -12, "ε2": 24}, "interband_ε2": {"0.5 eV": 82, "0.75 eV": 65, "1 eV": 51, "1.25 eV": 43, "1.5 eV": 37, "2 eV": 23, "3 eV": 8.4, "5 eV": 5.7}, "plasmonic_quality_−ε1/ε2_at_633_nm": 0.5, "colour_CIELAB": {"L*": 86, "a*": -1, "b*": 2, "C*": 2}, "sunlight_absorbed_by_an_opaque_piece_percent": 33, "daylight_through_a_10_nm_film_percent": 20, "width_of_hyperbolic_range_eV": 0.0, "absorption_of_a_small_sphere_in_water_um2_per_um3": {"400 to 700 nm": 17, "700 to 1350 nm": 3.6}, "mean_interband_ε2_from_800_to_2500_nm": 54}, "ground_state": {"method": "r²SCAN", "program": "dft", "energy_above_hull_meV_per_atom": 40, "magnetic_order": "none"}, "notes_on_the_results": {"notes": ["The free electrons' plasma energy is 2.27 eV (2.6 along b, 2.2 at 26° from c and 2.0 at 36° from a). The plasmon is given for light polarised in the direction in which the crystal conducts best. That polarisation's ε₁ first rises through zero at 0.54 eV, but with an ε₂ of 77 that is too damped to count as a plasmon. The lowest zero that is sharp, or has little loss, is the plasmon at 10.79 eV.", "For light polarised in the direction in which the crystal conducts best, the ε₂ of the transitions between bands is already over 1 at 0.3 eV, the lowest energy that is looked at, so no onset is given. A clear window, in which it stays under 1 just above the plasmon, is looked for only where the plasmon lies under 5 eV.", "At 633 nm, depending on the polarisation, the reflectance runs from 66 to 69%, a contrast of 3 points.", "The absorption of a small sphere of it in water has no strong, clear peak between 0.5 and 5 eV, but rises to 92 μm² per μm³ by 5 eV. The sphere's plasmon needs ε₁ near −3.5 and a small ε₂.", "From 0.39 eV to 0.72 eV, ε₁ is negative for one polarisation and positive for another, and that is the widest of several such stretches. But to count as hyperbolic it has to be larger in size than ε₂ in both, and no such range is 0.05 eV wide. Within that stretch it comes nearest at 0.48 eV, where ε is −4.2 + 85i along b and 5.1 + 80i at 22° from c."]}, "run_times": {"this_property": ["r²SCAN single point with independent-particle optics (11 atoms, 196 k-points, 259 bands, k·p interpolation between the k-points): 91 s on 16 vCPUs (AMD EPYC)."]}}